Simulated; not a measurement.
{"formula": "Ca8Pt2Sb", "space_group": "C2/m", "property": "Bader charges", "method": {"name": "r²SCAN, with Bader's analysis of the density", "program": "our DFT code", "known_error": "In our tests on over 100 crystals, our DFT code's and VASP's mean charges of an element differed by 0.01 e in the median, and by about 0.3 e at most, in perchlorates, where our DFT code's match a calculation with all the electrons."}, "notes": ["A Bader charge is not an oxidation state: in a salt it's usually smaller, and in an alloy it also counts how the atoms share the space.", "Our own script averages the atoms' charges, and gives any maximum of the density on a bond between two like atoms of a non-metal or metalloid to those atoms.", "Electrons between the atoms, as in an electride, count as an atom's unless the density has a maximum there.", "The values leave out spin–orbit coupling."], "values": {"mean_charges_e": {"Ca": 1.18, "Pt": -3.52, "Sb": -2.41}, "mean_basin_volumes_Å3": {"Ca": 18.7, "Pt": 60.9, "Sb": 64.5}}, "structure": {"cell": {"a": 9.201, "b": 13.427, "c": 5.595, "beta": 103.37}, "sites": [["Ca", "4g", 0, 0.2441, 0], ["Ca", "4i", 0.38, 0, 0.2029], ["Ca", "8j", 0.1971, 0.1362, 0.5847], ["Pt", "4h", 0, 0.3153, 0.5], ["Sb", "2a", 0, 0, 0]], "relaxed_in": "r²SCAN", "starting_structure": "a calculated one from the Alexandria database"}, "ground_state": {"method": "r²SCAN", "program": "our DFT code", "energy_above_hull_meV_per_atom": 90, "magnetic_order": "none"}, "run_times": {"this_property": ["Our DFT code, r²SCAN single point with Bader charges (11 atoms, 288 k-points): 22 s on 16 vCPUs (AMD EPYC)."]}}